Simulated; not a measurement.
{"material": "amorphous Si₆₃Ti₁₉Ba₁₈ oxide", "family": "silicate glasses and oxynitrides", "design": {"base": "Si", "second": "Ba", "second_percent": 18, "third": "Ti", "third_percent": 19, "fourth": null, "fourth_percent": 0, "nitrogen": 0}, "nominal_atomic_percent": {"Ba": 6.38, "O": 64.54, "Si": 22.34, "Ti": 6.74}, "method": "One cell of this glass, which learned potentials quenched from the melt and DFT then relaxed. One cell's values scatter about the glass's. Springs kept the hot anions from pairing. So fast a quench leaves more disorder than a real glass has, and the composition may really crystallise or unmix. VASP then calculated the cells in r²SCAN+rVV10 at one k-point, without spin. A cell counts as relaxed if no force is over 0.15 eV/Å. A learned potential proposes how the ions follow a strain or a field, and directions in which it slides are pinned. That can leave one cell's modulus a fifth too high. The moduli are Voigt's averages, an upper bound. Neighbours are counted within 1.32 times the cation's usual distance to its three nearest anions, and their means are over the cations. The mean bond length averages each kind of bond's median. The formation energy is from the elements' crystals and molecules, whose runs had their own cutoff and k-meshes, with no correction. The electrons' responses are plain r²SCAN's. The spectrum is of independent electrons on a finer mesh, with the empty bands raised by HSE06's shift. Tauc's line is fitted where α is 30,000 to 200,000 per cm, and no gap is given where it ends well below the cells' lowest transitions. The index is at 633 nm, from ε∞ in a finite field, with that spectrum's dispersion.", "check_against_measurements": {"summary": "Against measurements on dense films and bulk glasses of oxides and oxynitrides, this method's mean error, and its root-mean-square error in a change, were: density 1% low and 5% (45 cases); Young's modulus 18% low and 21% (29 cases); index 1% high and 3% (34 cases); dielectric constant κ 3% low and 37% (76 cases); Tauc gap 13% low and 23% (31 cases, and 1 with no value). Over amorphous materials of all sorts, they were 1% high and 2% for 50 bond lengths, and 1% high and 13% for 53 coordination numbers. No formation energy or thermal conductivity was compared.", "properties": {"density": {"bar": "met", "least_change_taken_as_resolved": "12%"}, "Young's modulus": {"bar": "missed, with an error in a change of 21% (23% among films), against a bar of 11% and 64% for predicting no change", "least_change_taken_as_resolved": "26%"}, "refractive index": {"bar": "missed, with an error in a change of 4.1% among films, against a bar of 3.5% and 19% for predicting no change", "least_change_taken_as_resolved": "7%"}, "dielectric constant κ": {"bar": "missed, with an error in a change of 37% (45% among films), against a bar of 15% and 90% for predicting no change", "least_change_taken_as_resolved": "57%"}, "Tauc gap": {"bar": "missed, with an error in a change of 23%, against a bar of 9% and 39% for predicting no change", "least_change_taken_as_resolved": "26%"}, "mean bond length": {"bar": "missed, with an error in a change of 2.7% among films, against a bar of 2% and 22% for predicting no change", "least_change_taken_as_resolved": "4%"}, "mean coordination number": {"bar": "missed, with an error in a change of 13% (15% among films), against a bar of 10% and 69% for predicting no change", "least_change_taken_as_resolved": "17%"}}}, "atoms_in_the_cell": {"Ba": 6, "O": 64, "Si": 22, "Ti": 7}, "density_g_per_cm3": 3.2, "youngs_modulus_gpa": 46.557, "mean_coordination": 4.657, "mean_bond_length_angstrom": 1.966, "formation_energy_ev_per_atom": -3.09, "static_dielectric_constant": 7.667, "refractive_index": 1.675, "tauc_gap_ev": 4.48, "bulk_modulus_gpa": 28.357, "shear_modulus_gpa": 18.982, "electronic_dielectric_constant": 2.741, "hse06_gap_between_levels_at_gamma_ev": 4.237, "failures": [], "structure_from_the_learned_potential": {"cubic_cell_side_angstrom": 11.363, "positions_angstrom": {"Ba": [[3.373, 10.563, 2.736], [0.342, 0.716, 8.207], [3.98, 9.926, 7.511], [6.122, 1.25, 4.745], [8.722, 8.725, 8.988], [8.256, 4.969, 7.825]], "O": [[2.823, 8.142, 2.015], [7.334, 10.595, 3.085], [9.996, 8.878, 6.221], [9.205, 0.318, 1.502], [5.931, 2.643, 2.552], [9.048, 2.219, 8.329], [8.723, 6.353, 10.163], [3.728, 0.928, 5.601], [10.092, 1.745, 10.713], [9.839, 3.86, 5.922], [0.93, 6.111, 11.14], [3.618, 5.384, 6.042], [2.484, 0.171, 9.263], [6.815, 0.873, 7.722], [1.979, 8.478, 10.891], [6.255, 9.165, 9.603], [2.783, 3.986, 1.348], [9.214, 6.667, 1.741], [1.119, 1.749, 5.871], [1.154, 4.533, 5.422], [9.199, 9.194, 1.878], [8.02, 7.272, 6.926], [0.479, 7.165, 4.99], [0.232, 7.501, 9.045], [0.128, 7.82, 2.386], [7.159, 5.001, 1.006], [10.671, 8.231, 11.319], [10.654, 6.094, 7.046], [4.689, 4.203, 10.963], [5.197, 10.11, 4.41], [8.719, 1.391, 5.932], [1.315, 3.466, 10.686], [10.206, 5.147, 3.655], [11.226, 10.903, 4.794], [2.952, 1.562, 0.165], [4.405, 5.124, 8.477], [3.802, 7.574, 7.596], [6.466, 7.538, 0.44], [3.15, 3.292, 4.56], [6.364, 8.04, 3.097], [0.643, 2.134, 1.437], [8.002, 3.032, 4.168], [3.537, 6.445, 0.096], [8.335, 3.771, 10.184], [1.891, 5.74, 7.962], [7.062, 10.098, 0.566], [9.057, 7.315, 4.398], [10.484, 1.97, 4.04], [2.532, 5.9, 3.68], [4.447, 9.098, 0.256], [8.765, 2.935, 1.601], [7.508, 9.233, 5.273], [11.125, 4.855, 9.173], [1.205, 9.811, 7.002], [5.926, 3.04, 8.902], [10.444, 4.427, 0.369], [7.487, 1.292, 10.207], [4.862, 5.536, 2.037], [7.487, 5.531, 3.336], [1.78, 1.143, 3.702], [1.919, 9.092, 4.325], [9.267, 11.035, 7.981], [3.402, 2.708, 9.187], [4.956, 0.723, 9.776]], "Si": [[8.635, 8.147, 5.749], [4.561, 3.834, 9.393], [8.18, 10.434, 1.707], [6.554, 9.396, 3.97], [10.191, 8.011, 1.506], [8.478, 0.918, 7.469], [6.063, 8.999, 11.155], [3.238, 7.995, 0.47], [0.351, 1.02, 4.55], [9.315, 2.662, 5.006], [0.649, 7.613, 10.609], [8.996, 6.135, 3.323], [3.442, 6.065, 7.517], [8.773, 2.264, 9.955], [6.254, 1.456, 9.173], [2.666, 4.831, 4.872], [0.271, 4.69, 10.708], [3.94, 5.022, 0.799], [3.388, 1.25, 9.955], [0.353, 6.07, 8.239], [2.587, 1.841, 5.029], [1.927, 2.759, 0.664]], "Ti": [[1.625, 7.541, 3.463], [7.28, 3.65, 2.497], [11.032, 5.466, 5.317], [10.12, 1.89, 1.216], [6.373, 6.543, 1.953], [0.382, 9.242, 5.62], [8.723, 5.156, 0.009]]}}, "structure_relaxed_by_dft": {"cubic_cell_side_angstrom": 11.327, "positions_angstrom": {"Ba": [[3.465, 10.493, 2.824], [0.386, 0.668, 8.178], [4.074, 9.88, 7.474], [6.053, 1.279, 4.728], [8.682, 8.772, 9.053], [8.129, 5.008, 7.76]], "O": [[2.799, 8.123, 2.015], [7.194, 10.637, 3.005], [10.073, 8.779, 6.289], [9.169, 0.344, 1.449], [5.845, 2.632, 2.482], [9.025, 2.221, 8.263], [8.746, 6.374, 10.135], [3.667, 0.862, 5.533], [10.107, 1.778, 10.653], [9.723, 3.864, 5.855], [0.893, 6.134, 11.153], [3.584, 5.258, 6.018], [2.506, 0.116, 9.277], [6.788, 0.857, 7.718], [1.953, 8.485, 10.854], [6.148, 9.174, 9.522], [2.785, 3.998, 1.388], [9.163, 6.691, 1.793], [1.066, 1.702, 5.813], [1.091, 4.504, 5.401], [9.12, 9.204, 1.957], [7.939, 7.387, 7.005], [0.528, 7.12, 5.002], [0.178, 7.507, 9.035], [0.098, 7.867, 2.464], [7.144, 5.014, 0.968], [10.619, 8.27, 0.015], [10.562, 6.061, 7.025], [4.665, 4.19, 10.938], [5.279, 10.02, 4.585], [8.63, 1.389, 5.878], [1.353, 3.499, 10.674], [10.226, 5.037, 3.546], [11.161, 10.796, 4.773], [2.943, 1.564, 0.201], [4.34, 5.095, 8.462], [3.853, 7.52, 7.456], [6.446, 7.536, 0.386], [3.077, 3.231, 4.483], [6.373, 8.046, 3.062], [0.632, 2.17, 1.454], [7.946, 2.989, 4.069], [3.519, 6.447, 0.084], [8.339, 3.798, 10.101], [1.853, 5.799, 7.901], [7.069, 10.079, 0.483], [9.14, 7.0, 4.617], [10.408, 1.92, 3.998], [2.518, 5.853, 3.654], [4.423, 9.103, 0.282], [8.684, 2.934, 1.504], [7.758, 9.195, 5.076], [11.103, 4.857, 9.164], [1.284, 9.786, 6.991], [5.908, 3.03, 8.886], [10.419, 4.404, 0.397], [7.508, 1.312, 10.187], [4.872, 5.558, 2.027], [7.459, 5.49, 3.322], [1.73, 1.057, 3.647], [1.987, 9.039, 4.35], [9.258, 10.998, 7.918], [3.388, 2.658, 9.162], [4.97, 0.726, 9.836]], "Si": [[8.704, 8.087, 5.798], [4.527, 3.807, 9.371], [8.124, 10.45, 1.674], [6.603, 9.377, 3.965], [10.135, 8.041, 1.567], [8.446, 0.912, 7.422], [6.013, 8.999, 11.082], [3.211, 7.994, 0.469], [0.301, 0.951, 4.502], [9.243, 2.64, 4.943], [0.61, 7.625, 10.598], [8.989, 6.03, 3.332], [3.42, 6.026, 7.455], [8.782, 2.285, 9.89], [6.246, 1.449, 9.179], [2.605, 4.766, 4.838], [0.28, 4.696, 10.698], [3.928, 5.029, 0.806], [3.388, 1.216, 9.967], [0.311, 6.078, 8.207], [2.525, 1.782, 4.966], [1.934, 2.774, 0.694]], "Ti": [[1.636, 7.507, 3.474], [7.211, 3.628, 2.427], [10.935, 5.459, 5.27], [10.091, 1.921, 1.191], [6.383, 6.558, 1.915], [0.456, 9.183, 5.629], [8.716, 5.146, 11.316]]}}, "run_times": ["melt and quench on the learned potential PET-MAD-S 1.6 (with VASP's single points, to correct its pressure), 6 runs (98 to 101 atoms): 5,660 to 8,773 s each on 4 vCPUs (AMD EPYC).", "r²SCAN+rVV10 relaxation in VASP, 6 runs (98 to 101 atoms): 350 to 4,278 s each on 16 vCPUs (AMD EPYC, Intel Xeon).", "r²SCAN response to a field in VASP, 4 runs (98 to 99 atoms): 1,610 to 4,553 s each on 16 vCPUs (AMD EPYC).", "r²SCAN response to a field in VASP (again, by damped steps, as the Born charges had missed their sum rule), 2 runs (99 atoms): 2,405 to 3,394 s each on 16 vCPUs (AMD EPYC).", "r²SCAN+rVV10 force constants in VASP, 4 runs (98 to 99 atoms): 550 to 1,632 s each on 16 vCPUs (AMD EPYC, Intel Xeon).", "r²SCAN+rVV10 elastic constants in VASP, 6 runs (98 to 101 atoms): 1,062 to 1,718 s each on 16 vCPUs (AMD EPYC, Intel Xeon).", "HSE06 levels in VASP, 4 runs (98 to 99 atoms): 244 to 521 s each on 16 vCPUs (AMD EPYC, Intel Xeon).", "r²SCAN optical spectrum in VASP, 4 runs (98 to 99 atoms): 747 to 1,899 s each on 16 vCPUs (AMD EPYC, Intel Xeon)."]}